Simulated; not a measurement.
{"formula": "Cs2PdSe8", "space_group": "I4_1/acd", "property": "the paramagnet's gap, local moments and mass enhancement, from its d electrons' repulsion", "method": {"name": "DFT+DMFT, starting from the crystal as relaxed in r²SCAN+rVV10", "program": "w2dynamics 1.1.5; Quantum ESPRESSO 7.5; TRIQS 4.0.2", "settings": {"double_counting": "fixed", "kelvin": 600, "anion_u": true}, "run_in": "r²SCAN+DMFT at 600 K with a fixed double counting", "by_quantity": ["band gap: r²SCAN+DMFT at 600 K with a fixed double counting, paramagnetic"], "in_general": "Dynamical mean-field theory solves open d shells' density–density repulsion by quantum Monte Carlo, without magnetic order, spin–orbit coupling or correlations between atoms. It starts from DFT, with a fixed U lowering anions' p levels. U is from linear response (±0.5 eV), and J 70% of the atom's. Gaps are mostly within 1 eV of measurement (Fe₂O₃'s is nearly doubled), γ within about threefold. Some Mott insulators stay metallic. Its bands are r²SCAN's, or PBEsol's if that loop fails, lets a d count run away or loses a high spin. In our tests its gaps on r²SCAN's and PBEsol's bands differed by up to about 0.8 eV, either way. On r²SCAN's its γ was lower in 9 of 10 metals, typically by 15%, and so further below measurement in 8. On r²SCAN's bands over a third of the high-spin oxides of Mn, Fe and Co didn't settle, and so got no values. On PBEsol's, the fluoride MnF₂'s gap is 2 to 4 eV too narrow. Quantum ESPRESSO gives the bands and U. TRIQS gives the orbitals and lattice sums, and w2dynamics the Monte Carlo, which TRIQS repeats. Our own scripts run the loop, fit the self-energy, and derive gaps, masses and γ.", "caveats": ["A broad band may give none, though it holds many states. The gap is found from a self-energy that is continued from imaginary frequencies, so gaps that differ by under about 0.4 eV may differ only by noise.", "Hund's coupling, the double counting and the use of a U on anions were chosen here to suit measured gaps, masses and heat capacities, perhaps including this crystal's."]}, "notes": ["DFT+DMFT of the paramagnet at 600 K, by w2dynamics and TRIQS on Quantum ESPRESSO's r²SCAN bands without spin (with a GGA's pseudopotentials). The p levels are lowered by a fixed U, from linear response in other compounds: 3 eV on Se. The d shells have U from linear response in PBEsol and J at 70% of the free atom's: 5.5 and 0.70 eV for Pd. The double counting is fixed at the bands' own d counts, which holds the shells near those, in place of the density's feedback."], "structure": {"origin_choice": 2, "cell": {"a": 15.015, "c": 12.819}, "sites": [["Cs", "16f", 0.1164, 0.3664, 0.125], ["Pd", "8a", 0, 0.25, 0.375], ["Se", "32g", 0.0295, 0.0902, 0.8856], ["Se", "32g", 0.0953, 0.0031, 0.343]], "relaxed_in": "r²SCAN+rVV10", "starting_structure": "a calculated one from the Materials Project"}, "values": {"paramagnet's_state_by_DMFT_(insulator_semimetal_bad_metal_damped_metal_or_Fermi_liquid)": "insulator", "paramagnet's_gap_by_DMFT_in_eV": 2.1, "magnetic_ions'_share_of_the_states_at_the_poorer_edge_of_the_gap_by_DMFT_taken_as_0_if_there_is_no_gap_or_a_wide_band_sets_it_in_%": 0, "mass_enhancement_by_DMFT": null, "electronic_heat_capacity_coefficient_γ_by_DMFT_per_formula_unit_in_mJ/(mol_K²)": null, "paramagnet's_largest_lasting_local_moment_along_one_axis_by_DMFT_in_μB": 0, "largest_instantaneous_local_moment_along_one_axis_by_DMFT_in_μB": 0.79}, "notes_on_the_results": {"notes": ["The paramagnet is an insulator, with a gap of 2.1 eV, where the bands have a gap of 1.9 eV. In their nearest 0.5 eV, the main bodies of states are 13% Pd d on the filled side and 23% Pd d on the empty one.", "Pd's d shell holds 9.24 electrons with its share of the bonds (9.16 in the bands), and that number fluctuates by ±0.64. Electrons in each orbital, lowest level first (x and y lie about along the site's four shortest bonds): dxy 1.95; dz² 1.98; dxz and dyz 1.99 × 2; dx²−y² 1.34.", "Pd's moment is 0.79 μB at any instant, as a root mean square along one axis, and 0.00 μB of that lasts rather than being screened. Its d states peak at about −3.3, −2.1 and +1.2 eV from the middle of the gap. Peaks that lie over 1 eV away are rough, and may merge. A broad band may give none, though it holds many states. The gap is found from a self-energy that is continued from imaginary frequencies, so gaps that differ by under about 0.4 eV may differ only by noise."]}, "run_times": {"this_calculation": ["Quantum ESPRESSO, DFPT@PBEsol linear-response Hubbard U with its ground state (44 atoms, 1 perturbed atom, coarse k- and q-meshes): 68 min on 16 vCPUs (AMD EPYC)."]}}